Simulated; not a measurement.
{"material": "Pb(111) on Ti-ended Ti₂SC(0001) (211 MAX structure)", "family": "metal films on conducting carbides and nitrides", "design": {"metal": "Pb(111)", "substrate": "Ti2SC(0001):Ti"}, "interface": "Pb(111) on Ti-ended Ti₂SC(0001) (211 MAX structure)", "metal_structure": "fcc", "model": "A clean film on a clean face, at 0 K. It is strained to a common cell with at least six of its atoms to a layer, and never to a smaller one or a multiple of that, even where the two lattices match, so it usually meets the face at many different sites. The work of adhesion is the work to part them, or twice the metal's surface energy if that is less. The contact angle follows from it by the Young–Dupré equation.", "method": "r²SCAN+rVV10 with PAW at 450 eV, in the DFT code. The learned potential PET-MAD searched for the face's reconstruction and the film's placing, and DFT relaxed the lowest that it found, with the ceramic's lower half held and the film's outer layers rigid. There is no dipole correction. Each material's crystal and surface energy, and an insulator's band edges, were calculated once beforehand, and aren't among this design's timed runs.", "check_against_measurements": {"summary": "The work of adhesion was compared with published wetting, mostly read at second hand (Samsonov 1980, Xiao 1996, Nicholas 1998, Frage 2002, and others). Nearly all is of liquid drops, whose works were divided by 0.78, the median ratio of the liquids' measured tensions to the calculated surface energies. Only six pairs on these crystals were scored, too few for a verdict. Changes between Ag, Cu, Co and Ni on TiN were 0.89 J/m² off, against 1.68 for predicting none. The one change of substrate was 2.7 J/m² off, against a single doubtful angle for Co on ZrN, so the least change is supported only for a change of metal. On TiN and TiC, Ag, Cu, Co and Sn came out 0.5 to 1.2 J/m² too high. Pairs that reacted in the laboratory or were disputed were left out, though some are allowed here, such as Co on TiC. The angle was not scored, and the height is unchecked. Those six are all on the rock salt structure. Two that were found later, Cu on Mo₂C and Ag on Ti₂SnC, were missed by 0.1 and 0.2 J/m². The second was calculated to wet fully, so its value is just twice silver's surface energy. The other structures are unchecked, as are films of Sb, Bi and compounds.", "properties": {"work of adhesion": {"bar": "missed, with an error in a change of 1.30 J/m² where at most 0.45 was allowed, on 4 independent changes where 8 were needed", "least_change_taken_as_resolved": "1.5 J/m²"}}}, "warnings": ["This face's ending names its highest atoms, or an ionic crystal's highest cation, which needn't make up its whole outer plane."], "caution": "Some of these results are doubtful; see the notes after them.", "work_of_adhesion_J_per_m2": 0.93, "work_to_part_J_per_m2": 2.75, "work_to_part_before_sides_relax_J_per_m2": 2.89, "work_to_part_by_PET_MAD_J_per_m2": 2.33, "given_back_as_sides_relax_J_per_m2": {"film": 0.13, "ceramic": 0.01}, "contact_angle_degrees": 0, "metal_surface_energy_J_per_m2": 0.47, "ceramic_surface_energy_mean_of_both_faces_J_per_m2": 2.76, "first_layer_above_highest_ceramic_atom_angstrom": 2.41, "first_layer_to_nearest_ceramic_atom": {"Pb–S": {"least_angstrom": 6.46, "mean_angstrom": 6.51, "film_atoms": 7, "film_atoms_near_the_least": 7, "near_means_within_angstrom": 0.35}, "Pb–Ti": {"least_angstrom": 2.86, "mean_angstrom": 2.93, "film_atoms": 7, "film_atoms_near_the_least": 7, "near_means_within_angstrom": 0.35}, "Pb–C": {"least_angstrom": 3.48, "mean_angstrom": 3.75, "film_atoms": 7, "film_atoms_near_the_least": 7, "near_means_within_angstrom": 0.35}}, "in_the_top_angstrom_of_a_cell_of_the_bare_face": "1 Ti", "area_angstrom2": 79.6, "film_principal_strains": [0.0343, 0.0343], "angle_as_laid_between_film_shortest_in_plane_bond_and_face_shortest_repeat_degrees": 19.1, "k_mesh": [3, 3, 1], "crystals": ["Ti₂SC is indexed in P63/mmc, with a = 3.195 Å, c = 11.201 Å, as DFT relaxed it. It started from the Crystallography Open Database's entry 9008971, which PET-MAD relaxed first."], "structure_relaxed_by_PET_MAD": {"cell_angstrom": [[-4.793, 8.302, 0.0], [-9.586, 0.0, 0.0], [0.0, 0.0, 31.561]], "elements": ["S", "S", "S", "S", "S", "S", "S", "S", "S", "Ti", "Ti", "Ti", "Ti", "Ti", "Ti", "Ti", "Ti", "Ti", "C", "C", "C", "C", "C", "C", "C", "C", "C", "Ti", "Ti", "Ti", "Ti", "Ti", "Ti", "Ti", "Ti", "Ti", "S", "S", "S", "S", "S", "S", "S", "S", "S", "Ti", "Ti", "Ti", "Ti", "Ti", "Ti", "Ti", "Ti", "Ti", "C", "C", "C", "C", "C", "C", "C", "C", "C", "Ti", "Ti", "Ti", "Ti", "Ti", "Ti", "Ti", "Ti", "Ti", "Pb", "Pb", "Pb", "Pb", "Pb", "Pb", "Pb", "Pb", "Pb", "Pb", "Pb", "Pb", "Pb", "Pb", "Pb", "Pb", "Pb", "Pb", "Pb", "Pb", "Pb", "Pb", "Pb", "Pb", "Pb", "Pb", "Pb", "Pb"], "positions_angstrom": [[-1.598, 0.922, 5.5], [-4.794, 0.922, 5.5], [-7.989, 0.922, 5.5], [-3.196, 3.69, 5.5], [-6.391, 3.69, 5.5], [-9.587, 3.69, 5.5], [-4.794, 6.457, 5.5], [-7.989, 6.457, 5.5], [-11.184, 6.457, 5.5], [-3.196, 1.845, 7.004], [-6.392, 1.845, 7.004], [-9.587, 1.845, 7.004], [-4.794, 4.612, 7.004], [-7.99, 4.612, 7.004], [-11.185, 4.612, 7.004], [-6.392, 7.38, 7.004], [-9.587, 7.38, 7.004], [-12.783, 7.38, 7.004], [-0.0, 0.0, 8.258], [-3.196, 0.0, 8.258], [-6.391, 0.0, 8.258], [-1.598, 2.768, 8.258], [-4.794, 2.768, 8.258], [-7.989, 2.768, 8.258], [-3.196, 5.535, 8.258], [-6.391, 5.535, 8.258], [-9.587, 5.535, 8.258], [-1.598, 0.922, 9.351], [-4.793, 0.922, 9.351], [-7.989, 0.922, 9.351], [-3.195, 3.69, 9.351], [-6.391, 3.69, 9.351], [-9.586, 3.69, 9.351], [-4.793, 6.457, 9.351], [-7.989, 6.457, 9.351], [-11.184, 6.457, 9.351], [-3.2, 1.842, 11.06], [-6.392, 1.846, 11.06], [-9.586, 1.84, 11.056], [-4.792, 4.609, 11.061], [-7.984, 4.61, 11.056], [-11.187, 4.605, 11.057], [-6.39, 7.378, 11.057], [-9.591, 7.38, 11.057], [-12.785, 7.376, 11.058], [-1.604, 0.924, 12.746], [-4.802, 0.929, 12.754], [-7.985, 0.92, 12.749], [-3.203, 3.68, 12.758], [-6.382, 3.689, 12.758], [-9.58, 3.682, 12.744], [-4.796, 6.451, 12.752], [-7.986, 6.461, 12.742], [-11.196, 6.45, 12.746], [-4.795, 8.299, 13.896], [-8.005, 8.31, 13.882], [-11.198, 8.288, 13.894], [-1.586, 2.759, 13.888], [-4.798, 2.766, 13.922], [-7.974, 2.771, 13.89], [-3.198, 5.517, 13.895], [-6.395, 5.549, 13.895], [-9.587, 5.528, 13.849], [-3.187, 1.847, 14.986], [-6.398, 1.823, 14.989], [-9.552, 1.833, 14.954], [-4.806, 4.622, 14.991], [-7.987, 4.62, 14.956], [-11.173, 4.593, 14.956], [-6.41, 7.417, 14.959], [-9.599, 7.363, 14.945], [-12.806, 7.353, 14.968], [-12.515, 8.74, 17.51], [-9.538, 5.566, 17.451], [-11.626, 11.849, 17.506], [-9.215, 8.922, 17.443], [-15.023, 6.507, 17.485], [-17.514, 12.515, 17.469], [-15.682, 9.782, 17.438], [-13.098, 10.432, 20.3], [-10.338, 8.159, 20.33], [-7.581, 5.796, 20.314], [-9.635, 11.618, 20.203], [-16.48, 9.268, 20.408], [-13.752, 6.833, 20.371], [-15.744, 12.864, 20.251], [-13.777, 12.492, 23.201], [-11.038, 10.12, 23.201], [-8.299, 7.748, 23.201], [-5.56, 5.376, 23.201], [-17.201, 11.306, 23.201], [-14.462, 8.934, 23.201], [-11.723, 6.562, 23.201], [-12.408, 8.539, 26.061], [-9.669, 6.167, 26.061], [-11.723, 12.097, 26.061], [-8.984, 9.725, 26.061], [-15.831, 7.353, 26.061], [-17.885, 13.283, 26.061], [-15.146, 10.911, 26.061]]}, "structure_relaxed_by_DFT": {"cell_angstrom": [[-4.793, 8.302, 0.0], [-9.586, 0.0, 0.0], [0.0, 0.0, 31.561]], "elements": ["S", "S", "S", "S", "S", "S", "S", "S", "S", "Ti", "Ti", "Ti", "Ti", "Ti", "Ti", "Ti", "Ti", "Ti", "C", "C", "C", "C", "C", "C", "C", "C", "C", "Ti", "Ti", "Ti", "Ti", "Ti", "Ti", "Ti", "Ti", "Ti", "S", "S", "S", "S", "S", "S", "S", "S", "S", "Ti", "Ti", "Ti", "Ti", "Ti", "Ti", "Ti", "Ti", "Ti", "C", "C", "C", "C", "C", "C", "C", "C", "C", "Ti", "Ti", "Ti", "Ti", "Ti", "Ti", "Ti", "Ti", "Ti", "Pb", "Pb", "Pb", "Pb", "Pb", "Pb", "Pb", "Pb", "Pb", "Pb", "Pb", "Pb", "Pb", "Pb", "Pb", "Pb", "Pb", "Pb", "Pb", "Pb", "Pb", "Pb", "Pb", "Pb", "Pb", "Pb", "Pb", "Pb"], "positions_angstrom": [[-1.598, 0.922, 5.5], [-4.794, 0.922, 5.5], [-7.989, 0.922, 5.5], [-3.196, 3.69, 5.5], [-6.391, 3.69, 5.5], [-9.587, 3.69, 5.5], [-4.794, 6.457, 5.5], [-7.989, 6.457, 5.5], [-11.184, 6.457, 5.5], [-3.196, 1.845, 7.004], [-6.392, 1.845, 7.004], [-9.587, 1.845, 7.004], [-4.794, 4.612, 7.004], [-7.99, 4.612, 7.004], [-11.185, 4.612, 7.004], [-6.392, 7.38, 7.004], [-9.587, 7.38, 7.004], [-12.783, 7.38, 7.004], [-0.0, 0.0, 8.258], [-3.196, 0.0, 8.258], [-6.391, 0.0, 8.258], [-1.598, 2.768, 8.258], [-4.794, 2.768, 8.258], [-7.989, 2.768, 8.258], [-3.196, 5.535, 8.258], [-6.391, 5.535, 8.258], [-9.587, 5.535, 8.258], [-1.598, 0.922, 9.351], [-4.793, 0.922, 9.351], [-7.989, 0.922, 9.351], [-3.195, 3.69, 9.351], [-6.391, 3.69, 9.351], [-9.586, 3.69, 9.351], [-4.793, 6.457, 9.351], [-7.989, 6.457, 9.351], [-11.184, 6.457, 9.351], [-3.197, 1.849, 11.054], [-6.393, 1.852, 11.054], [-9.586, 1.846, 11.052], [-4.791, 4.618, 11.055], [-7.985, 4.617, 11.048], [-11.187, 4.615, 11.048], [-6.388, 7.386, 11.053], [-9.588, 7.388, 11.049], [-12.785, 7.386, 11.054], [-1.602, 0.936, 12.733], [-4.799, 0.941, 12.736], [-7.983, 0.931, 12.736], [-3.202, 3.694, 12.738], [-6.383, 3.698, 12.737], [-9.58, 3.694, 12.726], [-4.795, 6.463, 12.737], [-7.988, 6.472, 12.726], [-11.192, 6.465, 12.728], [-4.792, 8.312, 13.887], [-8.005, 8.325, 13.877], [-11.19, 8.308, 13.882], [-1.59, 2.777, 13.874], [-4.795, 2.78, 13.894], [-7.972, 2.786, 13.879], [-3.196, 5.529, 13.883], [-6.396, 5.553, 13.88], [-9.586, 5.544, 13.828], [-3.19, 1.865, 14.942], [-6.391, 1.85, 14.948], [-9.561, 1.858, 14.919], [-4.803, 4.632, 14.948], [-7.995, 4.636, 14.907], [-11.166, 4.62, 14.904], [-6.407, 7.416, 14.921], [-9.596, 7.379, 14.901], [-12.79, 7.372, 14.931], [-12.598, 8.921, 17.39], [-9.566, 5.612, 17.308], [-11.555, 11.944, 17.408], [-9.366, 9.036, 17.351], [-14.791, 6.484, 17.347], [-17.507, 12.35, 17.374], [-15.778, 9.608, 17.334], [-13.085, 10.395, 20.24], [-10.32, 8.042, 20.211], [-7.613, 5.672, 20.195], [-9.616, 11.552, 20.173], [-16.495, 9.185, 20.316], [-13.776, 6.782, 20.289], [-15.787, 12.844, 20.113], [-13.756, 12.423, 22.991], [-11.017, 10.051, 22.991], [-8.278, 7.679, 22.991], [-5.539, 5.307, 22.991], [-17.179, 11.237, 22.991], [-14.44, 8.865, 22.991], [-11.701, 6.493, 22.991], [-12.386, 8.47, 25.851], [-9.647, 6.098, 25.851], [-11.701, 12.028, 25.851], [-8.962, 9.656, 25.851], [-15.81, 7.284, 25.851], [-17.864, 13.214, 25.851], [-15.125, 10.842, 25.851]]}, "work_of_adhesion_is_capped": "The calculated work to part is larger than the metal's own work of cohesion, so the work of adhesion is the latter. The work to part is the interface's, and a margin of under about 0.1 J/m² doesn't settle which would break first.", "notes_on_the_results": {"known_limit": "The work to part is the strained film's, while the metal's surface energy is the unstrained one. The contact angle, the cap on the work of adhesion and any interface energy therefore mix the two, and may be biased where the strain changes the film's area by over 5%, as it does in this cell. The size of that bias wasn't calculated. ", "warnings": ["The first layer's atoms have moved sideways against one another by 0.7 Å in rms, so that layer has turned or rearranged under the rest of the film, and the results are for that structure. In PET-MAD this placing takes 2.33 J/m² to part, against a median of 2.33 for all 16."]}, "run_times": ["search of a film's placings with PET-MAD (100 atoms): 56 s on 16 vCPUs (AMD EPYC).", "r²SCAN+rVV10 relaxation of a slab, 5 runs (28 to 100 atoms): 22 to 426 s each on 16 vCPUs (AMD EPYC, Intel Xeon)."]}